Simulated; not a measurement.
{"material": "amorphous Sn₆₅In₂₁Ga₉Zn₅ oxide", "family": "amorphous oxide semiconductors", "design": {"base": "Sn", "second": "Zn", "second_percent": 5, "third": "Ga", "third_percent": 9, "fourth": "In", "fourth_percent": 21}, "nominal_atomic_percent": {"Ga": 3.21, "In": 7.5, "O": 64.29, "Sn": 23.21, "Zn": 1.79}, "method": "One cell of this glass, which learned potentials quenched from the melt and DFT then relaxed. One cell's values scatter about the glass's. Springs kept the hot anions from pairing. So fast a quench leaves more disorder than a real glass has, and the composition may really crystallise or unmix. VASP then calculated the cells in r²SCAN+rVV10 at one k-point, without spin. A cell counts as relaxed if no force is over 0.15 eV/Å. A learned potential proposes how the ions follow a strain or a field, and directions in which it slides are pinned. That can leave one cell's modulus a fifth too high. The moduli are Voigt's averages, an upper bound. Neighbours are counted within 1.32 times the cation's usual distance to its three nearest anions, and their means are over the cations. The mean bond length averages each kind of bond's median. The formation energy is from the elements' crystals and molecules, whose runs had their own cutoff and k-meshes, with no correction. The electrons' responses are plain r²SCAN's. ε∞ is from our DFT code, by perturbation theory on a 3×3×3 mesh, with the cells as VASP had relaxed them. The ions' part of κ is VASP's, with Born charges from a finite field at one k-point. The spectrum is VASP's, of independent electrons on a 3×3×3 mesh, with the empty bands raised by HSE06's shift. Tauc's line is fitted where α is 30,000 to 200,000 per cm, and no gap is given where it ends well below the cells' lowest transitions. The index is at 633 nm, from our DFT code's ε∞, with that spectrum's dispersion.", "check_against_measurements": {"summary": "Against measurements on dense films and bulk glasses of oxides and oxynitrides, this method's mean error, and its root-mean-square error in a change, were: density 1% low and 5% (45 cases); Young's modulus 18% low and 21% (29 cases); index 1% high and 3% (34 cases); dielectric constant κ 3% low and 37% (76 cases); Tauc gap 13% low and 23% (31 cases, and 1 with no value). Over amorphous materials of all sorts, they were 1% high and 2% for 50 bond lengths, and 1% high and 13% for 53 coordination numbers. No formation energy or thermal conductivity was compared. Those cases had ε∞ from VASP's finite field at one k-point, so the index and κ with our DFT code's ε∞ haven't been compared with measurements.", "properties": {"density": {"bar": "met", "least_change_taken_as_resolved": "12%"}, "Young's modulus": {"bar": "missed, with an error in a change of 21% (23% among films), against a bar of 11% and 64% for predicting no change", "least_change_taken_as_resolved": "26%"}, "refractive index": {"bar": "missed, with an error in a change of 4.1% among films, against a bar of 3.5% and 19% for predicting no change", "least_change_taken_as_resolved": "7%"}, "dielectric constant κ": {"bar": "missed, with an error in a change of 37% (45% among films), against a bar of 15% and 90% for predicting no change", "least_change_taken_as_resolved": "57%"}, "mean bond length": {"bar": "missed, with an error in a change of 2.7% among films, against a bar of 2% and 22% for predicting no change", "least_change_taken_as_resolved": "4%"}, "mean coordination number": {"bar": "missed, with an error in a change of 13% (15% among films), against a bar of 10% and 69% for predicting no change", "least_change_taken_as_resolved": "17%"}}}, "atoms_in_the_cell": {"Ga": 3, "In": 7, "O": 63, "Sn": 23, "Zn": 2}, "density_g_per_cm3": 6.326, "youngs_modulus_gpa": 116.106, "mean_coordination": 5.514, "mean_bond_length_angstrom": 2.068, "formation_energy_ev_per_atom": -1.747, "static_dielectric_constant": 13.277, "refractive_index": 2.1, "bulk_modulus_gpa": 105.27, "shear_modulus_gpa": 44.107, "electronic_dielectric_constant": 4.185, "hse06_gap_between_levels_at_gamma_ev": 2.32, "failures": [], "structure_from_the_learned_potential": {"cubic_cell_side_angstrom": 10.882, "positions_angstrom": {"Ga": [[5.75, 0.969, 2.234], [8.201, 9.982, 6.106], [3.129, 5.362, 8.677]], "In": [[7.339, 5.822, 5.363], [7.436, 4.634, 2.205], [4.956, 3.84, 10.623], [5.088, 6.75, 2.371], [3.927, 5.086, 5.329], [0.156, 0.244, 4.46], [5.063, 9.836, 10.377]], "O": [[5.966, 5.504, 0.772], [4.111, 8.511, 7.253], [5.76, 7.934, 9.821], [4.959, 2.617, 8.744], [6.643, 8.172, 1.659], [0.25, 7.474, 7.143], [2.711, 1.596, 10.493], [10.138, 2.22, 3.876], [5.907, 2.321, 0.916], [8.974, 2.329, 9.047], [2.493, 10.273, 4.186], [8.62, 7.37, 3.698], [9.051, 0.818, 0.429], [2.879, 1.664, 2.686], [9.753, 10.272, 8.703], [1.024, 1.66, 8.353], [7.973, 3.851, 4.24], [0.697, 0.096, 10.562], [5.305, 1.776, 3.818], [8.733, 8.293, 6.749], [1.764, 9.542, 1.585], [9.319, 0.565, 6.112], [3.56, 7.693, 1.433], [0.69, 2.647, 0.991], [0.084, 8.268, 10.179], [6.205, 5.596, 3.569], [1.089, 4.387, 4.964], [2.34, 6.929, 9.268], [4.607, 8.334, 3.95], [7.429, 0.211, 2.38], [10.802, 4.476, 9.704], [8.579, 6.425, 9.212], [2.995, 4.502, 10.503], [4.632, 10.496, 1.541], [10.37, 4.948, 2.932], [5.008, 5.366, 8.638], [9.548, 8.898, 1.713], [8.368, 8.77, 10.117], [0.034, 0.377, 2.35], [9.449, 5.762, 5.609], [4.15, 10.876, 8.734], [2.182, 3.87, 8.187], [6.075, 7.22, 6.206], [2.887, 6.102, 6.814], [3.362, 5.522, 3.39], [4.571, 0.185, 5.939], [7.031, 9.6, 4.685], [9.771, 9.502, 4.559], [6.627, 9.993, 7.17], [8.595, 6.081, 1.095], [0.974, 6.526, 1.393], [1.512, 9.815, 7.608], [10.382, 3.094, 6.702], [6.572, 0.418, 9.664], [0.586, 7.276, 3.87], [5.746, 4.393, 5.873], [6.781, 2.09, 6.81], [7.131, 3.828, 9.748], [3.406, 3.034, 5.676], [7.913, 4.64, 7.292], [1.531, 1.286, 5.573], [2.981, 9.335, 10.143], [8.443, 3.164, 1.179]], "Sn": [[9.869, 2.029, 1.907], [3.413, 1.226, 4.6], [7.537, 1.927, 10.551], [1.547, 3.037, 6.521], [1.445, 3.208, 10.031], [1.418, 5.513, 3.247], [3.381, 9.307, 2.707], [9.638, 8.113, 8.554], [9.882, 9.95, 10.835], [2.188, 0.041, 9.104], [10.007, 6.952, 2.199], [7.891, 9.224, 2.917], [9.022, 4.443, 8.934], [5.318, 9.104, 5.735], [1.764, 0.795, 1.31], [9.918, 3.96, 4.835], [10.004, 1.192, 7.819], [6.157, 3.852, 7.774], [10.098, 7.636, 5.325], [1.929, 7.912, 0.174], [2.219, 7.969, 7.505], [7.312, 7.167, 10.831], [5.616, 0.785, 7.757]], "Zn": [[6.558, 2.662, 4.953], [5.459, 7.244, 8.048]]}}, "structure_relaxed_by_dft": {"cubic_cell_side_angstrom": 10.862, "positions_angstrom": {"Ga": [[5.754, 0.971, 2.228], [8.187, 9.961, 6.091], [3.128, 5.358, 8.665]], "In": [[7.33, 5.822, 5.339], [7.417, 4.616, 2.191], [4.953, 3.838, 10.597], [5.067, 6.731, 2.364], [3.94, 5.098, 5.313], [0.162, 0.24, 4.457], [5.055, 9.815, 10.365]], "O": [[5.952, 5.503, 0.758], [4.093, 8.493, 7.231], [5.737, 7.915, 9.795], [4.95, 2.612, 8.723], [6.621, 8.166, 1.652], [0.245, 7.46, 7.134], [2.715, 1.599, 10.49], [10.123, 2.21, 3.877], [5.905, 2.328, 0.917], [8.959, 2.326, 9.023], [2.486, 10.256, 4.191], [8.599, 7.341, 3.694], [9.036, 0.816, 0.421], [2.826, 1.687, 2.71], [9.725, 10.249, 8.674], [1.028, 1.657, 8.34], [7.959, 3.834, 4.216], [0.693, 0.095, 10.539], [5.291, 1.774, 3.81], [8.705, 8.261, 6.733], [1.742, 9.516, 1.591], [9.307, 0.567, 6.092], [3.551, 7.681, 1.422], [0.677, 2.646, 0.996], [0.075, 8.243, 10.16], [6.182, 5.574, 3.558], [1.089, 4.37, 4.943], [2.332, 6.925, 9.251], [4.58, 8.306, 3.951], [7.446, 0.228, 2.388], [10.792, 4.468, 9.687], [8.57, 6.411, 9.194], [2.991, 4.506, 10.505], [4.617, 10.48, 1.553], [10.342, 4.924, 2.915], [5.006, 5.356, 8.612], [9.531, 8.871, 1.708], [8.335, 8.759, 10.103], [0.024, 0.36, 2.349], [9.441, 5.746, 5.6], [4.141, 0.0, 8.717], [2.185, 3.858, 8.184], [6.057, 7.206, 6.177], [2.864, 6.088, 6.792], [3.353, 5.513, 3.375], [4.563, 0.192, 5.93], [7.008, 9.585, 4.666], [9.756, 9.475, 4.559], [6.615, 9.966, 7.165], [8.573, 6.069, 1.091], [0.975, 6.502, 1.383], [1.499, 9.794, 7.602], [10.364, 3.101, 6.704], [6.564, 0.421, 9.653], [0.596, 7.244, 3.87], [5.747, 4.384, 5.859], [6.789, 2.08, 6.799], [7.128, 3.836, 9.727], [3.411, 3.042, 5.668], [7.916, 4.632, 7.259], [1.529, 1.29, 5.579], [2.974, 9.325, 10.133], [8.439, 3.164, 1.167]], "Sn": [[9.843, 2.015, 1.913], [3.406, 1.237, 4.6], [7.534, 1.932, 10.527], [1.551, 3.05, 6.509], [1.452, 3.208, 10.03], [1.412, 5.477, 3.224], [3.364, 9.285, 2.706], [9.609, 8.1, 8.539], [9.86, 9.929, 10.813], [2.186, 0.046, 9.091], [9.988, 6.929, 2.19], [7.877, 9.203, 2.907], [9.022, 4.434, 8.898], [5.3, 9.09, 5.721], [1.753, 0.795, 1.314], [9.893, 3.944, 4.833], [9.997, 1.19, 7.8], [6.16, 3.844, 7.754], [10.083, 7.615, 5.317], [1.921, 7.897, 0.174], [2.209, 7.952, 7.487], [7.286, 7.149, 10.806], [5.615, 0.784, 7.748]], "Zn": [[6.547, 2.655, 4.942], [5.458, 7.233, 8.023]]}}, "run_times": ["r²SCAN response to a field in our DFT code, 4 runs (98 to 101 atoms): 26 to 31 s each on one H100."]}